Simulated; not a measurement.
{"formula": "K5Na3Br8", "space_group": "R-3m", "property": "relaxed structure and formation energy", "method": {"name": "r²SCAN+rVV10", "program": "dft"}, "notes": ["A learned potential took the relaxation's first steps, and DFT finished it. No distortion of lower symmetry was looked for, except any that an order of spins or orbitals brings, so the crystal may be unstable against one.", "The hull is built from a list of measured and predicted phases of these elements, in the same method. Most of those were relaxed by a learned potential and then loosely by DFT, which in a few left the potential's cell as it was.", "A label such as K1 counts that element's sites, in the structure's order.", "The formation energy is relative to bcc K, bcc Na and solid Br₂.", "Our list of phases has no other structure of this formula, so none was compared.", "The gap of a halide in r²SCAN+rVV10 is typically 25 to 35% too narrow, by our tests."], "values": {"formation_energy_eV_per_atom": -1.894, "energy_above_hull_meV_per_atom": 18, "cohesive_energy_eV_per_atom": 3.14, "band_gap_eV": 4.92, "gap_is_direct": true, "least_direct_gap_eV": 4.92, "density_g_per_cm3": 2.99, "volume_Å3_per_atom": 31.41, "magnetic_order": "none", "dimensions_of_bonding": 3, "is_polar": false, "nearest_neighbours_Å": {"Na–Br": 3.04, "K–Br": 3.16}, "neighbours": {"K1": "6 Br at 3.16 Å [KBr₆ octahedron, angles 86 to 94°]", "K2": "6 Br at 3.16 Å [KBr₆ octahedron, angles 85 to 95°]", "K3": "6 Br (2 at 3.26 and 4 at 3.27 Å) [KBr₆ octahedron, angles 86 to 94°]", "Na": "6 Br (4 at 3.04 and 2 at 3.05 Å) [NaBr₆ octahedron, angles 86 to 94°]", "Br1": "3 Na at 3.05 Å and 3 K at 3.26 Å", "Br2": "2 Na at 3.04 Å and 4 K (2 at 3.16 and 2 at 3.27 Å)"}, "lowest_mixture_of_other_formulas": [{"formula": "KBr", "space_group": "Fm-3m", "share_of_atoms": 0.625, "formation_energy_eV_per_atom": -1.979, "structure_is_from": "the Materials Project"}, {"formula": "NaBr", "space_group": "Fm-3m", "share_of_atoms": 0.375, "formation_energy_eV_per_atom": -1.8, "structure_is_from": "the Materials Project"}], "energy_above_that_mixture_meV_per_atom": 18}, "structure": {"cell": {"a": 8.903, "c": 21.964}, "sites": [["K", "3a", 0, 0, 0], ["K", "3b", 0, 0, 0.5], ["K", "9d", 0.5, 0, 0.5], ["Na", "9e", 0.5, 0, 0], ["Br", "6c", 0, 0, 0.2583], ["Br", "18h", 0.1605, 0.8395, 0.5895]], "relaxed_in": "r²SCAN+rVV10", "before_relaxation": {"source": "a calculated one from the Alexandria database", "space_group": "R-3m", "cell": {"a": 9.103, "c": 22.438}, "sites": [["K", "3a", 0, 0, 0], ["K", "3b", 0, 0, 0.5], ["K", "9d", 0.5, 0, 0.5], ["Na", "9e", 0.5, 0, 0], ["Br", "6c", 0, 0, 0.2579], ["Br", "18h", 0.1607, 0.8393, 0.5893]]}}, "notes_on_the_results": {"notes": ["Through its 6 Br, Na shares edges with 4 Na. That count leaves out K.", "The relaxed crystal is itself among the listed phases, one from Alexandria.", "No moments survive from a start with parallel spins.", "The band gap is direct, at Γ."], "on_the_method": {"known_error": "On compounds with a large volume per atom in our tests, it missed measured formation enthalpies by 0.06 eV per atom and volumes by 1.7% on average. Its competing phases and elements may have used any of our builds. Put on one zero, their energies agreed within 0.13 meV per atom in nine of ten, but about one magnetic run in fifty ended in another state."}}, "run_times": {"relaxation_and_ground_state": ["The learned potential PET-MAD, first guess at the structure, which DFT may not use (16 atoms): 12 s on 4 vCPUs (Intel Xeon).", "r²SCAN+rVV10 single point (16 atoms, 16 k-points, spin-polarised): 13 s on 4 vCPUs (Intel Xeon).", "r²SCAN+rVV10 single point (16 atoms, 108 k-points): 10 s on 16 vCPUs (Intel Xeon).", "r²SCAN+rVV10 relaxation (16 atoms, 16 k-points, 5 steps): 16 s on 4 vCPUs (Intel Xeon).", "r²SCAN+rVV10 single point with band energies (16 atoms, 3×3×3 k-mesh, bands at 35 k-points): 15 s on 16 vCPUs (Intel Xeon).", "r²SCAN+rVV10 single point with band energies (16 atoms, 3×3×3 k-mesh, bands at 3 k-points): 9 s on 4 vCPUs (Intel Xeon).", "Together these used 10 vCPU-minutes."]}}